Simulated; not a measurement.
{"property": "core-level binding energies and their shifts (XPS)", "surface": "bare Cu(111)", "species": "TaCl5 (tantalum pentachloride), adsorbed whole. Its Ta is bonded to 2 Cu of the surface; 4 of its Cl are each bonded to 1 Cu of the surface.", "structure_from": "r²SCAN+rVV10 in our DFT code relaxed it, after a search with a learned potential. It's the lowest structure found in which the adsorbate stays whole, and its reactions, which may lead lower, weren't searched for. In that functional it lies at -1.60 eV from the clean slab and the free adsorbate.", "series": ["Core levels after adsorption of compounds of Ta on bare Cu(111), changing the ligands", "Core levels after adsorption of the compounds MCl5 on bare Cu(111), changing the central atom M", "Core levels after adsorption of TaCl5 on the close-packed faces of bare metals, changing the metal", "Core levels after adsorption of TaCl5 on the metals, nitrides and oxides that meet in selective deposition, changing the surface"], "slab": "The slab was cut from the bulk crystal, with 4 atomic layers. The lowest 2 are held at the bulk's places. Here its cell has 64 Cu, Ta and 5 Cl in all, on 0.88 nm², which makes 1.14 of the added species per nm².", "definition": "A binding energy is the energy that takes one electron out of that atom's core shell, with the other electrons relaxed and the nuclei held, as in the main line of an X-ray photoelectron spectrum (XPS). It counts from the Fermi level. For a shift from a gas, the clean face's work function is added. A shift is this line less the other, so that a positive one is a higher binding energy. Its initial-state part is the change in the depth of the shell's Kohn–Sham level without a hole, and its final-state part is the rest, which is negative where the hole is better screened. Satellites, multiplets and vibrations are left out.", "method": "Plane-wave PAW DFT in VASP 6.6.1, in r²SCAN, RPBE and PBEsol, all on that one structure, with a cutoff of 450 eV, real-space projectors, Gaussian smearing of 0.15 eV, a shifted 4×4 mesh, and the Coulomb kernel cut off across the vacuum. The PAW files are Cu, Ta_pv and Cl_GW. Each energy is the difference of two self-consistent total energies, with and without the hole (ΔSCF). The hole is spherical and has no spin, and the rest of the core is frozen. The runs have no spin. The electron goes to the Fermi level. Our own classical correction, for a charge and its mirror image with the calculated dipole, takes out the repulsion of the hole's periodic images. Charges are Bader's, from critic2, and count the hole's own. They're only a rough guide to a shift, since a hole makes its atom's basin swell, and the border between two atoms of one element moves easily. So a species' gain of Bader electrons overstates what the hole draws from the slab, most of all where its atom is bonded to the surface. A bond here is a distance within about 0.4 Å of the sum of two covalent radii.", "scale": "The calculation gives only differences, so each functional is made to match one measured line of each element, which no shift depends on: Ta 4f7/2 at 21.6 eV from the Fermi level in tantalum (as given by the X-Ray Data Booklet); Cl 2p3/2 at 207.39 eV in HCl gas (as given by Beach, 1985); Cu 2p3/2 at 932.7 eV from the Fermi level in copper (as given by the X-Ray Data Booklet).", "known_errors": "Our lab check was on faces of metals, clean and with atoms or small molecules. r²SCAN missed 19 measured shifts of the substrate's own top atoms by 0.07 eV on average, or 20% of their mean size (RPBE by 0.06 eV and PBEsol by 0.06 eV), and by 0.1 at most, and had the right sign in 15 of the 15 of 0.2 eV or more. It missed 34 binding energies by 0.20 eV on average, or 0.05% (RPBE by 0.26 eV and PBEsol by 0.27 eV), and by 0.7 at most. In a change of those from one species or surface to another it missed by 0.29 eV, or 23% of the changes' mean size. That met our own marks. It had no case like this one, with such a species on this sort of substrate, so these values' errors may be larger. A transition metal's own line in a compound is less sure: r²SCAN missed 6 measured shifts of Ti, Cr, Fe and Co between gases by 0.45 eV on average, or 18% (HSE06 by 0.30 eV). The scale of Ta is set in a metallic crystal, and carries over to other materials less well. On such scales r²SCAN's binding energies of gases were off from measurements by -0.1 to +0.1 eV for Sn, -1.2 to -0.3 eV for Ti, -1.1 to -0.3 eV for Cr, +0.3 to +0.4 eV for Fe and +0.2 to +0.9 eV for Co (at most 0.3%), and no other element was tested. A distance between such a line and another element's has that error too, and shifts between like compounds should be surer. On the molecules by which we chose the PAW files, r²SCAN's shifts differed on average from those of all-electron PySCF, whose whole core relaxes, by 0.19 eV for Ta (6%; 3 molecules; 0.07 eV in the final-state part alone), 0.09 eV for Cl (3%; 7 molecules; 0.03 eV in the final-state part alone) and 0.09 eV for Cu (16%; 3 molecules; 0.10 eV in the final-state part alone). In tests on Al, Cu or Ru, a line moved by 0.02 eV on average and 0.07 at most with the holes twice as far apart, at the same coverage (6 holes, in PBEsol); by 0.01 eV on average and 0.02 at most with a finer k-mesh (6 holes, in PBEsol); by 0.04 eV on average and 0.14 at most with a cutoff of 600 eV and exact projectors (6 holes, in r²SCAN). At the top of a tall species the holes' distance moved one by 0.11 eV. No thicker slab of a metal was tested. No shift of a surface species from a free molecule was checked against measurements, and such a one also has the error of the face's vacuum level. The lines are for this coverage, and include the field of the species in the other cells. In three PBEsol tests outside metals, a quarter of the coverage moved a line by 0.14 to 0.37 eV, or 14 to 27% of the species' change to the vacuum level. A line also depends on its structure: bonds 0.02 Å shorter moved one molecule's Hf 4f by 0.22 eV.", "substrate": {"about": "Its own lines are of a hole in a supercell of 64 atoms of the bulk crystal, at the slab's calculated lattice. The scales' crystals have lattices of their own, so even a pure metal's line can differ a little from the one that sets its scale.", "binding_energy_eV": {"Cu 2p3/2": {"r²SCAN": 932.8, "RPBE": 932.81, "PBEsol": 932.81}}, "clean_face's_work_function_eV": {"r²SCAN": 4.85, "RPBE": 4.61, "PBEsol": 4.92}, "work_function_with_the_species_in_r²SCAN_eV": 5.3}, "lines": [{"line": "Ta 4f7/2", "atom": "Ta1", "which_is": "Ta in TaCl5, bonded to 5 Cl, and to 2 Cu of the surface", "atoms_like_it_with_itself": 1, "bond_lengths_ang": {"Cl": [2.33, 2.4, 2.4, 2.42, 2.45], "surface Cu": [2.55, 2.97]}, "height_over_the_clean_face's_outermost_heavy_atom_ang": 2.3, "binding_energy_eV": {"r²SCAN": 24.69, "RPBE": 24.41, "PBEsol": 24.36}, "shifts": [{"from": "free TaCl5's Ta bonded to 5 Cl", "eV": {"r²SCAN": -4.3, "RPBE": -4.28, "PBEsol": -3.97}, "initial-state_part_in_r²SCAN_eV": -0.71, "final-state_part_in_r²SCAN_eV": -3.59}], "in_r²SCAN": {"bader_charge_without_and_with_the_hole_e": [2.18, 1.62], "species'_gain_of_bader_electrons_with_the_hole": 1.29, "correction_for_the_hole's_images_already_included_eV": -0.01}}, {"line": "Cl 2p3/2", "atom": "Cl2", "which_is": "Cl in TaCl5, bonded to Ta, and to Cu of the surface", "atoms_like_it_with_itself": 4, "bond_lengths_ang": {"Ta": [2.42], "surface Cu": [2.42]}, "height_over_the_clean_face's_outermost_heavy_atom_ang": 2.4, "binding_energy_eV": {"r²SCAN": 198.73, "RPBE": 198.75, "PBEsol": 198.76}, "shifts": [{"from": "free TaCl5's Cl bonded to Ta (the mean of 5 such atoms, at 205.97 eV in r²SCAN, which lie from 205.54 to 206.26)", "eV": {"r²SCAN": -2.39, "RPBE": -2.49, "PBEsol": -2.28}, "initial-state_part_in_r²SCAN_eV": 0.14, "final-state_part_in_r²SCAN_eV": -2.53}], "in_r²SCAN": {"bader_charge_without_and_with_the_hole_e": [-0.57, -0.03], "species'_gain_of_bader_electrons_with_the_hole": 0.7, "range_of_the_like_atoms'_initial-state_shifts_from_this_one_eV": [-0.16, 0.05], "correction_for_the_hole's_images_already_included_eV": -0.01}}, {"line": "Cl 2p3/2", "atom": "Cl3", "which_is": "Cl in TaCl5, bonded to Ta", "atoms_like_it_with_itself": 1, "bond_lengths_ang": {"Ta": [2.33]}, "height_over_the_clean_face's_outermost_heavy_atom_ang": 4.7, "doubt": "The hole draws much of an electron from the slab, although it lies over 4 Å above the surface. That state may be weak in a spectrum, whose main line would then lie higher.", "binding_energy_eV": {"r²SCAN": 197.99, "RPBE": 198.06, "PBEsol": 198.08}, "shifts": [{"from": "free TaCl5's Cl bonded to Ta (the mean of 5 such atoms, at 205.97 eV in r²SCAN, which lie from 205.54 to 206.26)", "eV": {"r²SCAN": -3.13, "RPBE": -3.19, "PBEsol": -2.97}, "initial-state_part_in_r²SCAN_eV": -0.85, "final-state_part_in_r²SCAN_eV": -2.28}], "in_r²SCAN": {"bader_charge_without_and_with_the_hole_e": [-0.51, 0.02], "species'_gain_of_bader_electrons_with_the_hole": 0.95, "correction_for_the_hole's_images_already_included_eV": -0.1}}, {"line": "Cu 2p3/2", "atom": "Cu4", "which_is": "surface Cu bonded to 9 Cu, and to Cl and Ta of the species", "atoms_like_it_with_itself": 1, "bond_lengths_ang": {"Cu": "2.53 to 2.59", "species Cl": [2.39], "species Ta": [2.97]}, "height_over_the_clean_face's_outermost_heavy_atom_ang": 0.1, "binding_energy_eV": {"r²SCAN": 932.79, "RPBE": 932.78, "PBEsol": 932.79}, "shifts": [{"from": "the substrate's own line", "eV": {"r²SCAN": -0.01, "RPBE": -0.03, "PBEsol": -0.02}, "initial-state_part_in_r²SCAN_eV": 0.01, "final-state_part_in_r²SCAN_eV": -0.02}], "in_r²SCAN": {"bader_charge_without_and_with_the_hole_e": [0.07, 0.58], "correction_for_the_hole's_images_already_included_eV": 0.0}}, {"line": "Cu 2p3/2", "atom": "Cu5", "which_is": "surface Cu bonded to 9 Cu, and to Ta of the species", "atoms_like_it_with_itself": 1, "bond_lengths_ang": {"Cu": "2.41 to 2.56", "species Ta": [2.55]}, "height_over_the_clean_face's_outermost_heavy_atom_ang": -0.1, "binding_energy_eV": {"r²SCAN": 933.19, "RPBE": 933.18, "PBEsol": 933.17}, "shifts": [{"from": "the substrate's own line", "eV": {"r²SCAN": 0.39, "RPBE": 0.37, "PBEsol": 0.36}, "initial-state_part_in_r²SCAN_eV": 0.58, "final-state_part_in_r²SCAN_eV": -0.19}], "in_r²SCAN": {"bader_charge_without_and_with_the_hole_e": [-0.28, 0.18], "correction_for_the_hole's_images_already_included_eV": 0.0}}, {"line": "Cu 2p3/2", "atom": "Cu6", "which_is": "surface Cu bonded to 9 Cu, and to Cl of the species", "atoms_like_it_with_itself": 3, "bond_lengths_ang": {"Cu": "2.52 to 2.55", "species Cl": [2.42]}, "height_over_the_clean_face's_outermost_heavy_atom_ang": 0.1, "binding_energy_eV": {"r²SCAN": 932.69, "RPBE": 932.68, "PBEsol": 932.69}, "shifts": [{"from": "the substrate's own line", "eV": {"r²SCAN": -0.11, "RPBE": -0.13, "PBEsol": -0.12}, "initial-state_part_in_r²SCAN_eV": -0.15, "final-state_part_in_r²SCAN_eV": 0.04}], "in_r²SCAN": {"bader_charge_without_and_with_the_hole_e": [0.11, 0.62], "range_of_the_like_atoms'_initial-state_shifts_from_this_one_eV": [-0.04, 0.07], "correction_for_the_hole's_images_already_included_eV": 0.0}}], "agreement_of_the_functionals": {"shifts_whose_sign_they_agree_on": 5, "shifts_whose_sign_they_disagree_on": 0, "other_shifts_within_0.1_eV_of_zero_in_one_or_more": 1, "their_mean_span": "0.14 eV, or 8% of the shifts' mean size"}, "clean_face's_top_atoms'_binding_energies_in_r²SCAN_eV": ["Cu bonded to 9 Cu, 0.0 Å deep: 932.48", "Cu bonded to 12 Cu, 2.0 Å deep: 932.77"], "structure": {"about": "In Å, with z along the outward normal. The atoms with lines are numbered, and the rest of the species and the slab's nearest atoms follow.", "cell_ang": [[10.07, 0.0, 0.0], [-5.035, 8.721, 0.0], [0.0, 0.0, 21.0]], "atoms": ["Ta1 0.00 0.00 0.00", "Cl2 2.14 -1.14 0.02", "Cl3 0.13 0.08 2.33", "Cu4 -0.93 -1.72 -2.23", "Cu5 0.32 0.47 -2.48", "Cu6 1.61 -1.69 -2.27", "Cl -1.06 -2.15 0.11", "Cl 1.11 2.18 0.08", "Cl -2.17 1.00 0.10", "Cu 1.58 2.64 -2.24", "Cu -2.18 0.51 -2.24", "Cu -0.93 1.21 -4.40", "Cu 0.35 -1.01 -4.38", "Cu 1.62 1.21 -4.40", "Cu 2.86 -3.88 -2.37", "Cu 2.88 0.49 -2.38", "Cu 4.14 -1.71 -2.38", "Cu -2.20 -3.90 -2.38", "Cu 0.34 -3.90 -2.37", "Cu -2.15 -0.97 -4.33", "Cu -3.46 -1.70 -2.37", "Cu 1.60 -3.14 -4.36", "Cu 2.86 -0.98 -4.38", "Cu -0.94 2.69 -2.39", "Cu -0.92 -3.15 -4.37", "Cu 1.58 -6.03 -2.37", "Cu 0.37 3.37 -4.37", "Cu 5.37 0.48 -2.38"]}, "run_times": ["the ground state of a slab in VASP, in PBEsol and then RPBE and then r²SCAN (70 atoms): 1,780 s on 16 vCPUs (Intel Xeon).", "a core hole of a slab in VASP, in PBEsol and then RPBE and then r²SCAN, 6 runs (70 atoms): 1,425 to 4,867 s each on 16 vCPUs (AMD EPYC, Intel Xeon)."]}